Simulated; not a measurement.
{"film": "amorphous Sc₂O₃", "guest": "Ag", "method": "Plane-wave PAW DFT in our DFT code, at Γ, in fixed periodic cells with one added atom of the guest. Many starts were proposed by a learned potential, and r²SCAN found every structure here, with a cutoff of 330 eV, coarse grids and a held total spin. Energies are single points at those structures, with a free spin and the program's search for lower electronic states, in r²SCAN, r²SCAN+rVV10 and PBEsol at 570 eV, and in HSE06 and DD-PBE0 at 510 eV. (The cutoffs are smooth, and the program's warnings quote their upper ends, 10% higher.) Another method may prefer another site, spin or path than r²SCAN's. DD-PBE0 is PBE0 with 1/ε∞ of exact exchange, here 0.23. A full shell with a wide gap was tested for a magnetic state only in r²SCAN. There is no spin–orbit coupling, and no thermal or zero-point term. A cell's highest filled and lowest empty Kohn–Sham levels are given where they lie at the guest, shifted for its images, which can put them outside the gap.", "cells": "The film is modelled by 6 periodic cells, with no surface, which were chosen from 11 for a low energy and a wide gap. First the learned potential PET-MAD-S 1.6 quenched them from the melt at a median rate of about 300 K/ps, with springs to keep hot anions from pairing. r²SCAN, in an earlier build of our DFT code, then aged each by keeping whichever of over 100 local disturbances lowered it, and r²SCAN+rVV10 relaxed it to zero stress. This record uses 2 of them.", "check_against_measurements": "We found no measured energy of solution or charge level to check these against. Ten ions' bonds in silica, two silicate glasses and As₂Se₃ were a mean of 3.7% from those in X-ray absorption, and mostly too long, which missed our mark of 3%. The measured ions have compensating charges nearby, which these lack, and six are in a glass of another composition.", "known_errors": "Cells scatter by a median 0.14 eV, and in 10 trials another seed's first search moved the stablest energy by a mean of 0.15 eV (each about 6% of a typical one), and at worst by 0.65 eV. In cells four times as large, 9 energies at charge +1 moved by a mean of 0.02 eV (about 1%), 16 at +2 by 0.10 eV (2%), and 10 at higher charges by 0.25 eV (5%), and at worst by 0.53 eV. About a tenth of charged sites have a potential that is centred away from the guest, and can be further off. VASP's r²SCAN, at the same structures, differed from 21 energies of solution by a mean of 0.04 eV (1.5%). A search twice as hard found a site over 0.1 eV lower for 16 of 81 charges, and ended that much higher for 3. Real films have rarer and deeper sites, and other defects, than a few small cells do, and their density may differ.", "film_alone": {"atoms_in_a_cell": {"O": 63, "Sc": 42}, "density_g_per_cm3": 3.88, "r²SCAN_permittivity_at_Γ_as_a_median_of_three_cells": {"static": 20.17, "optical": 4.29}, "gap_at_Γ_eV": {"r²SCAN": 4.35, "r²SCAN+rVV10": 4.34, "PBEsol": 3.83, "HSE06": 5.58, "DD-PBE0": 6.14}}, "definitions": "An energy of solution is that of moving one atom from its own crystal (fcc Ag, relaxed in each semilocal method on a dense mesh), or from the vacuum, to the lowest site found in a cell. Any electrons go to or from the middle of that method's gap. A real contact sets another Fermi level, and each eV higher adds the charge × 1 eV, so a negative energy needn't mean that the metal dissolves. A charge is the whole cell's, and needn't be the guest's oxidation state. Its images are corrected by Kumagai and Oba's scheme. Charges from −1 to +2 were tried. A learned potential relaxed over 100 starts in a cell, in its voids and its bonds, and at each charge r²SCAN relaxed the lowest few and some others. In cell 2 r²SCAN also started from low sites found there for Ir, Rh and Pd. The guest replaces no atom, so a slow reaction with the film could end lower. A charge has values only if r²SCAN leaves no loose electron, hole or spin in the film in at least half of the cells, though the film's own bonds may take up or give a pair of electrons. A level under 0 or over the gap lies in a band. Two of the film's atoms count as bonded up to 0.33 Å over their covalent radii's sum, unless both are Si, Ge, B or P and they share two or more N, O or C neighbours. A bond is listed as broken or made only if their distance also changes by over 0.5 Å, and a metal's contacts with metals, Si or Ge aren't listed.", "references'_moments_μB": {"the_free_atom": 1.0}, "methods_agree_on": {"the_sign_from_its_crystal": true, "the_sign_from_the_free_atom": true}, "doubts": ["Some of these results are doubtful; see the notes after them."], "notes_on_the_results": {"doubts": ["At charge +1 in cell 1, the film ends 0.27 eV lower in r²SCAN once the guest is taken out again, and that gain isn't counted.", "At charge +2 in cell 1, the film ends 0.27 eV lower in r²SCAN once the guest is taken out again, and that gain isn't counted."]}, "run_times": ["the guest's starting places, by geometry alone, 2 runs: 10 s each on 4 vCPUs (AMD EPYC 9755).", "relaxations with a learned potential, and not DFT, 16 runs (106 atoms): 4 to 21 s each on one shared H100.", "relaxations at each charge, in r²SCAN at the searches' cutoff, in our DFT code, 2 runs (106 atoms): 68 to 75 s each on one H100.", "relaxations at each charge, in r²SCAN at the searches' cutoff, in our DFT code, 7 runs (106 atoms): 282 to 559 s each on 4 vCPUs (AMD EPYC 9755).", "single points in r²SCAN, then r²SCAN+rVV10, then PBEsol, with the search for lower states, in our DFT code, 10 runs (105 to 106 atoms): 90 to 493 s each on 8 vCPUs (AMD EPYC, AMD EPYC 9755).", "single points in HSE06, then DD-PBE0, with the search for lower states, in our DFT code, 2 runs (105 atoms): 17 to 23 s each on one H200.", "relaxations of the film with the guest taken out, in r²SCAN at the searches' cutoff, in our DFT code, 2 runs (105 atoms): 230 to 439 s each on 4 vCPUs (AMD EPYC 9755).", "single points in r²SCAN, with the search for lower states, in our DFT code, 2 runs (105 atoms): 343 to 401 s each on 8 vCPUs (AMD EPYC 9755).", "single points in HSE06, then DD-PBE0, with the search for lower states, in our DFT code, 8 runs (106 atoms): 16 to 41 s each on one H100.", "the free atom in r²SCAN, in our DFT code (1 atoms): 19 s on 8 vCPUs (AMD EPYC).", "the free atom in r²SCAN+rVV10, in our DFT code (1 atoms): 20 s on 8 vCPUs (AMD EPYC).", "the free atom in PBEsol, in our DFT code (1 atoms): 10 s on 8 vCPUs (AMD EPYC).", "the free atom in HSE06, in our DFT code (1 atoms): 25 s on 8 vCPUs (AMD EPYC).", "the free atom in DD-PBE0, in our DFT code (1 atoms): 23 s on 8 vCPUs (AMD EPYC).", "the guest's own crystal, relaxed in r²SCAN, in our DFT code (1 atoms): 9 s on 8 vCPUs (AMD EPYC).", "the guest's own crystal, relaxed in r²SCAN+rVV10, in our DFT code (1 atoms): 10 s on 8 vCPUs (AMD EPYC).", "the guest's own crystal, relaxed in PBEsol, in our DFT code (1 atoms): 7 s on 8 vCPUs (AMD EPYC)."]}